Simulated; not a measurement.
{"what": "The passage of one Mg atom through monolayer 1T-HfSe₂ with one Se vacancy in the upper face.", "series": ["Metals through monolayer 1T-HfSe₂ with one Se vacancy in the upper face (the metal changes)", "Mg through openings in monolayer 1T-HfSe₂ (the opening changes)", "Mg through sheets with one chalcogen vacancy in the upper face (the sheet changes)"], "method": "Plane-wave PAW DFT in our DFT code, with a smooth cutoff about 450 eV, Gaussian smearing of 0.01 eV, a dipole correction and a search for lower electronic states at each minimum and top. Structures, and every value that names no other method, are from r²SCAN+rVV10 on Γ alone, at its own lattice constant. The values of HSE06+rVV10, rev-vdW-DF2, RPBE are single points at those structures, and not their own minima or saddles. HSE06's rVV10 has our DFT code's own fitted damping. RPBE has no dispersion. Each value under energies includes the change that r²SCAN+rVV10 gave on a Γ-centred 3×3 k-mesh. The periodic cell is neutral, with one guest, and the sheet free-standing, with no substrate, metal film or field. Energies are static, with no zero-point or thermal terms, and with collinear spin and no spin–orbit coupling.", "search": "The learned potential PET-MAD-S 1.6 proposed the structures: it dropped the atom on up to ten spots of each face (or of one, where they're alike) and put it at 16 random places in the sheet, all within 2.8 Å of the defect's middle, and relaxed 15 ways through, of which 2 had their minima relaxed in DFT. The minima and tops given here were then relaxed in r²SCAN+rVV10, with every atom free and the cell fixed, the tops by a climbing elastic band. The atom was also dropped into the widest channel in r²SCAN+rVV10 itself. The path is the lowest over all those hops, which may be joined through copies by symmetry. Hops that looked far lower than the highest weren't climbed. No path was tried on which the atom stays behind in place of one of the sheet's, so a lower route may exist.", "lab_check": "The barriers are unchecked, as we found no measured one for a metal's passage through a known opening. Against related measurements, mostly on supported sheets or bulk crystals, r²SCAN+rVV10 missed two of our marks. Taking a top under the free atom's energy plus 0.3 eV as passable, it gave 4 of 5 reported outcomes (3 of them inferred with DFT's help), but not the only one that was blocked, Au at bilayer silica. For K on graphene it gave a binding 46% (0.46 eV) stronger, and a height just over 7% lower, than those on graphite, against marks of 25% and 7%. It met our marks on 6 bond lengths in graphene's holes (1.2% off on average; 4 are EXAFS fits of N-doped carbon powders) and on adatoms' sites and magnetism (5 of 6 right, but not Co's site).", "known_errors": "The search can miss a lower path or minimum. A second one, with other random starts and twice the effort, moved 5 of 58 random cases' barriers by over 0.1 eV: one down by 0.4 eV (53%), and four up by 8 to 14%. Another learned potential led DFT to a barrier over 0.1 eV lower in 2 of 27 (by 4 to 5%), and to such a deeper minimum in 1 of 28 (by 7% of its binding). Cells about twice as large moved 10 barriers by 0.05 eV on average (1.5% of their mean, but 45% of the smallest), and their binding energies by up to 7%, though the cases that depend most on the k-mesh weren't among them. In 4 cases VASP, on the same structures, differed by up to 0.02 eV in the barrier (at most 8%) and up to 0.13 eV in the binding energy (29% of that one).", "definitions": "A minimum counts if the guest has pulled none of the sheet's atoms from its place and lies within 3.6 Å of the defect's axis, or else only where no other was found. A landing is the lowest such one that an atom dropped from that side relaxed into, which can lie within the sheet, or at which the proposed paths stopped at over 2.1 Å from the middle on that side, if the way from there has the same top. A barrier is the path's top over that landing, so it leaves out the energy to get away again afterwards. The binding energy is the free atom's and the empty sheet's, less that of the deepest minimum that counts, which needn't lie on the path. A height is over the sheet's middle plane, as that lies about the atom. The solid metal is hcp Mg.", "doubts": ["Some of these results are doubtful; see the notes after them."], "empty_sheet": {"cell": "Hf16Se31", "unstrained_lattice_constant_A": 3.755, "faces_are_alike": false, "widest_straight_channel_radius_to_the_nuclei_A": 2.09, "cell_moment_muB": {"r²SCAN+rVV10": 0.0, "HSE06+rVV10": 0.0, "rev-vdW-DF2": 0.0, "RPBE": 0.0}, "highest_filled_and_lowest_empty_level_from_the_upper_vacuum_eV": {"r²SCAN+rVV10": [-4.99, -4.84], "HSE06+rVV10": [-5.04, -4.71]}, "about": "This is the lowest form that was found from starts near the plain cut. One whose atoms have hopped to other sites could be lower.", "largest_move_as_the_opening_relaxed_A": 0.43}, "free_atom_moment_muB": {"r²SCAN+rVV10": 0.0, "HSE06+rVV10": 0.0, "rev-vdW-DF2": 0.0, "RPBE": 0.0}, "energies": {"barrier_from_above_eV": {"r²SCAN+rVV10": 2.69, "HSE06+rVV10": 2.76, "rev-vdW-DF2": 2.38, "RPBE": 2.4}, "barrier_from_below_eV": {"r²SCAN+rVV10": 1.81, "HSE06+rVV10": 1.64, "rev-vdW-DF2": 1.62, "RPBE": 1.59}, "binding_energy_eV": {"r²SCAN+rVV10": 1.69, "HSE06+rVV10": 1.7, "rev-vdW-DF2": 1.38, "RPBE": 1.12}, "top_over_the_free_atom_eV": {"r²SCAN+rVV10": 1.0, "HSE06+rVV10": 1.06, "rev-vdW-DF2": 1.0, "RPBE": 1.28}, "deepest_minimum_over_the_solid_metal_eV": {"r²SCAN+rVV10": 0.12}, "top_over_the_solid_metal_eV": {"r²SCAN+rVV10": 2.81}, "deepest_minimum_over_an_adatom_on_the_perfect_sheet_eV": {"r²SCAN+rVV10": -0.39, "HSE06+rVV10": -0.62, "rev-vdW-DF2": -0.29, "RPBE": -0.33}, "top_over_an_adatom_on_the_perfect_sheet_eV": {"r²SCAN+rVV10": 2.31, "HSE06+rVV10": 2.15, "rev-vdW-DF2": 2.09, "RPBE": 2.07}}, "agreement": {"barrier_from_above": "The 4 functionals span 0.38 eV (14% of r²SCAN+rVV10's value), and agree on the sign.", "binding_energy": "The 4 functionals span 0.58 eV (34% of r²SCAN+rVV10's value), and agree on the sign.", "top_over_the_free_atom": "The 4 functionals span 0.28 eV (28% of r²SCAN+rVV10's value), and agree on the sign."}, "rates": {"about": "log₁₀ of the passages a second of an atom at the upper landing, by Arrhenius's law with an assumed, and not calculated, attempt frequency of 10¹³ per second. It leaves out getting away on the far side, and the atom's leaving by easier ways.", "at_100_C": {"r²SCAN+rVV10": -23.3, "HSE06+rVV10": -24.3, "rev-vdW-DF2": -19.1, "RPBE": -19.4, "spread_in_decades": 5.1}, "at_400_C": {"r²SCAN+rVV10": -7.1, "HSE06+rVV10": -7.7, "rev-vdW-DF2": -4.8, "RPBE": -5.0, "spread_in_decades": 2.8}}, "landing_from_above": {"height_A": 2.07, "nearest_neighbours_A": {"Se": [2.75, 2.75], "Hf": [3.06, 3.06]}, "guest_hirshfeld_moment_muB": 0.0, "guest_bader_charge_e": 0.9, "largest_move_of_a_sheet_atom_A": 0.27, "cell_moment_muB": {"r²SCAN+rVV10": 2.0, "HSE06+rVV10": 2.0, "rev-vdW-DF2": 2.0, "RPBE": 2.0}, "about_the_moments": "On the finer k-mesh r²SCAN+rVV10 gives the cell 0.0 μB, so these moments, and the splitting of any levels, come partly from the coarser one.", "highest_filled_and_lowest_empty_level_from_the_upper_vacuum_eV": {"r²SCAN+rVV10": [-4.66, -4.59], "HSE06+rVV10": [-4.71, -4.48]}}, "landing_from_below": {"height_A": -2.57, "nearest_neighbours_A": {"Se": [2.44, 2.44, 2.44]}, "guest_hirshfeld_moment_muB": 0.01, "guest_bader_charge_e": 1.65, "largest_move_of_a_sheet_atom_A": 0.15, "cell_moment_muB": {"r²SCAN+rVV10": 2.0, "HSE06+rVV10": 2.0, "rev-vdW-DF2": 2.0, "RPBE": 2.0}, "highest_filled_and_lowest_empty_level_from_the_upper_vacuum_eV": {"r²SCAN+rVV10": [-4.97, -4.81], "HSE06+rVV10": [-5.01, -4.68]}}, "top_of_the_path": {"height_A": 0.16, "nearest_neighbours_A": {"Se": [2.44, 2.45, 2.54], "Hf": [3.0, 3.07, 3.09]}, "guest_hirshfeld_moment_muB": 0.01, "guest_bader_charge_e": 1.62, "sheet_bonds_opened": ["Hf–Se from 2.64 to 5.05 Å"], "sheet_bonds_made": ["Hf–Se from 4.40 to 2.75 Å"], "largest_move_of_a_sheet_atom_A": 1.81, "cell_moment_muB": {"r²SCAN+rVV10": 2.0, "HSE06+rVV10": 2.0, "rev-vdW-DF2": 0.0, "RPBE": 0.0}, "about_the_moments": "On the finer k-mesh r²SCAN+rVV10 gives the cell 0.22 μB, so these moments, and the splitting of any levels, come partly from the coarser one.", "highest_filled_and_lowest_empty_level_from_the_upper_vacuum_eV": {"r²SCAN+rVV10": [-4.88, -4.74], "HSE06+rVV10": [-4.95, -4.63]}, "energy_of_bending_the_sheet_alone_eV": 3.25}, "path": {"about": "From above to below, in r²SCAN+rVV10, without the finer mesh. Energies count from the landing from above, and the images' include the smearing's entropy.", "steps": [{"minimum_eV": 0.0, "height_A": 2.07, "nearest_neighbours_A": {"Se": [2.75, 2.75], "Hf": [3.06, 3.06]}}, {"hop": "climbed", "top_eV": 2.34, "images_height_A": [2.07, 2.02, 1.57, 1.07, 0.93, 0.16, -0.84, -1.44, -2.4], "images_eV": [0.0, 0.24, 1.43, 2.14, 2.2, 2.34, 1.7, 1.39, 1.23], "images_cell_moment_muB": [2.0, 2.0, 2.0, 2.0, 2.0, 0.0, 0.0, 0.0, 0.0]}, {"minimum_eV": 1.23, "height_A": -2.4, "nearest_neighbours_A": {"Se": [2.43, 2.5, 2.51], "Hf": [3.3]}}, {"hop": "climbed", "top_eV": 1.32, "images_height_A": [-2.4, -2.58, -2.72, -2.85, -3.08, -3.34, -3.35, -3.12, -2.57], "images_eV": [1.23, 1.32, 1.29, 1.23, 0.89, 0.88, 0.92, 0.72, 0.62], "images_cell_moment_muB": [0.0, 0.0, 0.0, 2.0, 2.0, 2.0, 2.0, 2.0, 2.0]}, {"minimum_eV": 0.62, "height_A": -2.57, "nearest_neighbours_A": {"Se": [2.44, 2.44, 2.44]}}], "crosses_this_far_from_the_axis_A": 1.7, "higher_paths_tops_eV": [2.6]}, "structures": {"about": "Cartesian positions in Å, from r²SCAN+rVV10, of the guest and of 24 of the sheet's atoms about its way.", "cell": [[15.019, 0.0, 0.0], [-7.51, 13.007, 0.0], [0.0, 0.0, 17.0]], "empty": ["Hf -2.17 1.26 -0.26", "Se -1.81 -1.05 -1.49", "Hf -3.79 4.41 0.06", "Se -1.87 3.17 1.50", "Se -3.93 2.27 -1.70", "Hf 0.00 -2.51 -0.26", "Se 1.81 -3.20 1.50", "Se 0.00 -4.53 -1.70", "Hf 2.18 1.26 -0.26", "Se 3.68 0.04 1.50", "Se 1.81 -1.05 -1.49", "Hf 0.00 4.35 0.00", "Se 1.87 3.17 1.50", "Se 0.00 2.10 -1.49", "Se -1.89 5.42 -1.53", "Hf 3.77 -2.18 0.00", "Se 3.93 2.27 -1.70", "Hf -5.71 1.07 0.06", "Se -3.68 0.04 1.50", "Se -5.64 -1.08 -1.53", "Hf -1.92 -5.48 0.06", "Hf -3.77 -2.18 0.00", "Se -1.81 -3.20 1.50", "Se -3.75 -4.35 -1.53"], "landing_from_above": ["Mg -0.92 -0.53 1.89", "Hf -2.01 1.22 -0.38", "Se -1.90 -1.09 -1.67", "Hf -3.77 4.38 0.05", "Se -1.84 3.12 1.47", "Se -3.92 2.26 -1.67", "Hf 0.05 -2.35 -0.38", "Se 1.78 -3.15 1.46", "Se 0.00 -4.53 -1.67", "Hf 1.97 1.14 -0.13", "Se 3.63 -0.02 1.56", "Se 1.91 -1.05 -1.64", "Hf 0.00 4.37 -0.02", "Se 1.80 3.15 1.57", "Se 0.05 2.18 -1.63", "Se -1.89 5.42 -1.55", "Hf 3.79 -2.19 -0.03", "Se 3.82 2.21 -1.52", "Hf -5.69 1.10 0.06", "Se -3.59 0.01 1.49", "Se -5.65 -1.04 -1.55", "Hf -1.89 -5.48 0.06", "Hf -3.80 -2.19 -0.09", "Se -1.78 -3.11 1.50", "Se -3.73 -4.38 -1.53"], "landing_from_below": ["Mg 0.00 0.00 -2.66", "Hf -2.22 1.28 -0.20", "Se -1.88 -1.09 -1.55", "Hf -3.80 4.42 0.07", "Se -1.84 3.18 1.49", "Se -3.93 2.27 -1.69", "Hf 0.00 -2.56 -0.21", "Se 1.83 -3.18 1.49", "Se 0.00 -4.54 -1.69", "Hf 2.22 1.28 -0.21", "Se 3.67 0.01 1.49", "Se 1.88 -1.09 -1.55", "Hf 0.00 4.50 0.03", "Se 1.84 3.18 1.49", "Se 0.00 2.18 -1.55", "Se -1.89 5.43 -1.56", "Hf 3.90 -2.25 0.03", "Se 3.93 2.27 -1.69", "Hf -5.73 1.08 0.06", "Se -3.67 0.01 1.49", "Se -5.65 -1.08 -1.56", "Hf -1.93 -5.50 0.06", "Hf -3.90 -2.25 0.03", "Se -1.83 -3.18 1.49", "Se -3.75 -4.35 -1.56"], "top_of_the_path": ["Mg -1.71 -0.30 -0.09", "Hf -2.94 2.16 1.10", "Se -1.88 -1.51 -2.19", "Hf -3.76 4.75 0.11", "Se -1.98 4.11 2.39", "Se -3.67 2.32 -1.35", "Hf 0.08 -2.69 -0.85", "Se 1.70 -3.20 1.17", "Se 0.06 -4.83 -2.06", "Hf 2.15 1.19 0.14", "Se 3.77 -0.08 1.61", "Se 1.81 -0.82 -1.56", "Hf -0.06 4.46 0.61", "Se 2.04 3.26 1.84", "Se -0.44 1.81 -0.08", "Se -1.68 5.35 -1.32", "Hf 3.75 -2.19 -0.15", "Se 3.77 2.22 -1.47", "Hf -5.63 0.97 -0.17", "Se -3.76 -0.31 1.40", "Se -5.67 -1.06 -1.85", "Hf -1.83 -5.60 -0.17", "Hf -3.86 -2.44 -0.54", "Se -1.71 -3.10 1.01", "Se -3.79 -4.67 -1.81"]}, "notes_on_the_results": {"doubts": ["The finer k-mesh moved r²SCAN+rVV10's barrier from 2.34 to 2.69 eV, so it probably depends on the cell's size too. On that mesh the guest leaves a band partly filled, which at this coverage costs an energy that a lone atom wouldn't pay."]}, "run_times": ["relaxation with r²SCAN+rVV10 in our DFT code (3 atoms): 8 s on 8 vCPUs (AMD EPYC).", "starting structures, relaxed by the learned potential PET-MAD-S 1.6 (47 atoms): 27 s on 4 vCPUs (AMD EPYC).", "r²SCAN+rVV10 relaxations in our DFT code, with searches for lower electronic states, 25 runs (47 to 48 atoms): 92 to 1,058 s each on 16 vCPUs (AMD EPYC, Intel Xeon).", "a search for resting places and paths, by the learned potential PET-MAD-S 1.6 (48 atoms): 349 s on 8 vCPUs (Intel Xeon).", "r²SCAN+rVV10 climbing elastic band in our DFT code, with a search for lower electronic states at its top, 3 runs (48 atoms): 1,567 to 1,882 s each on 16 vCPUs (AMD EPYC).", "single points in our DFT code, with searches for lower electronic states, by r²SCAN+rVV10, rev-vdW-DF2, RPBE, 5 runs (1 to 48 atoms): 26 to 1,738 s each on 16 vCPUs (AMD EPYC, AMD EPYC 9755).", "HSE06+rVV10 single point in our DFT code, started from r²SCAN+rVV10's, with searches for lower electronic states, 4 runs (1 to 48 atoms): 22 to 57 s each on one H100.", "single points in our DFT code, with searches for lower electronic states, by r²SCAN+rVV10 (47 atoms): 371 s on 16 vCPUs (Intel Xeon).", "HSE06+rVV10 single point in our DFT code, started from r²SCAN+rVV10's, with searches for lower electronic states (47 atoms): 49 s on one H200.", "r²SCAN+rVV10 relaxation of the solid metal in our DFT code (2 atoms): 8 s on 8 vCPUs (AMD EPYC)."]}